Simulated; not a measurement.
{"formula": "Li3B7O12", "space_group": "P-1", "property": "elastic stiffness", "method": {"name": "r²SCAN, from the stresses under strains of about 1% with the atoms relaxed, at 0 K", "program": "dft", "known_error": "In our tests of r²SCAN on semiconductors and insulators without moments, the bulk modulus was typically 6% from the measured one (167 crystals), and the shear modulus 4%, mostly too high (57)."}, "notes": ["The constants are the independent ones, in Voigt's notation, with x along a and y in the plane of a and b.", "The first three moduli are a polycrystal's, as Hill's means of Reuss's and Voigt's bounds, and they give the sound speeds and the Debye temperature. The hydrostatic bulk modulus is a single crystal's, in the limit of zero pressure. The minimum conductivity is Cahill's estimate of what vibrations alone would carry in the same solid fully disordered, at high temperature, and isn't the crystal's.", "An elastically stable crystal can still have unstable vibrations.", "The remaining notes are on the crystal's structure and ground state.", "The gap in r²SCAN is typically 20 to 30% too narrow, by our tests."], "caution": "Some of these results are doubtful; see the notes after them.", "values": {"bulk_modulus_GPa": 64.6, "shear_modulus_GPa": 38.8, "young_modulus_GPa": 96.9, "poisson_ratio": 0.25, "elastically_stable": true, "elastic_constants_GPa": {"C11": 204, "C12": 53.2, "C13": 26.0, "C22": 109, "C23": 39.3, "C33": 104, "C44": 20.6, "C55": 34.5, "C66": 78.8, "C14": -12.9, "C15": 8.6, "C16": -20.4, "C24": -19.4, "C25": -5.5, "C26": -8.8, "C34": -9.0, "C35": 2.7, "C36": 5.5, "C45": -2.4, "C46": -5.3, "C56": -11.9}, "density_g_per_cm3": 2.32, "hydrostatic_bulk_modulus_GPa": 56.7, "bulk_modulus_bounds_GPa": [56.7, 72.6], "shear_modulus_bounds_GPa": [30.9, 46.7], "universal_anisotropy_index": 2.8, "bulk_over_shear_modulus": 1.67, "young_moduli_along_x_y_z_GPa": [171, 69.9, 87.4], "linear_compressibilities_along_x_y_z_per_TPa": [2.98, 7.8, 6.89], "longitudinal_sound_speed_km_per_s": 7.08, "transverse_sound_speed_km_per_s": 4.08, "mean_sound_speed_km_per_s": 4.53, "debye_temperature_K": 640, "minimum_lattice_thermal_conductivity_W_per_m_K": 1.9}, "structure": {"cell": {"a": 6.493, "b": 7.842, "c": 8.524, "alpha": 91.91, "beta": 104.94, "gamma": 99.42}, "sites": [["Li", "2i", 0.0151, 0.3061, 0.1857], ["Li", "2i", 0.2178, 0.8005, 0.5303], ["Li", "2i", 0.4862, 0.9238, 0.1929], ["B", "2i", 0.0435, 0.7096, 0.1865], ["B", "2i", 0.0935, 0.0363, 0.7021], ["B", "2i", 0.2145, 0.1367, 0.9944], ["B", "2i", 0.2494, 0.1322, 0.4632], ["B", "2i", 0.2668, 0.504, 0.7728], ["B", "2i", 0.3859, 0.5735, 0.2119], ["B", "2i", 0.4418, 0.275, 0.2761], ["O", "2i", 0.0357, 0.8293, 0.3176], ["O", "2i", 0.0507, 0.1365, 0.3545], ["O", "2i", 0.0593, 0.2381, 0.9742], ["O", "2i", 0.0646, 0.4677, 0.7925], ["O", "2i", 0.2253, 0.0282, 0.8686], ["O", "2i", 0.2616, 0.0563, 0.6074], ["O", "2i", 0.2716, 0.7048, 0.1901], ["O", "2i", 0.3165, 0.4146, 0.2564], ["O", "2i", 0.3277, 0.6586, 0.7129], ["O", "2i", 0.3603, 0.1361, 0.1424], ["O", "2i", 0.4093, 0.3899, 0.8143], ["O", "2i", 0.4399, 0.1987, 0.4303]], "relaxed_in": "r²SCAN", "starting_structure": "a measured one from the Crystallography Open Database"}, "ground_state": {"method": "r²SCAN", "program": "dft", "energy_above_hull_meV_per_atom": 0, "magnetic_order": "none"}, "notes_on_the_results": {"notes": ["The crystal is so anisotropic that its polycrystal's shear modulus, and what follows from that, is only a rough guide."]}, "run_times": {"this_property": ["r²SCAN relaxation in a fixed cell for the elastic constants, 13 runs (44 atoms, 48 k-points): from 16 s to 52 s (both of those: 5 steps) on 16 vCPUs, summing to 7.4 min."]}}